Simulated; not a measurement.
{"formula": "BaYCuTe3", "space_group": "P2_1/m", "property": "orbital make-up of the electronic states", "method": {"name": "r²SCAN+rVV10, with Löwdin's projections of the states", "program": "our DFT code", "known_error": "In our tests on 61 crystals, our DFT code and VASP agreed within 0.05 eV on a centre and 1 point on a share nine times in ten, but another choice of orbitals often changes a share by 10 to 60% of itself, and typically moves a centre by 0.1 eV, or by 0.3 for an early metal's d and 0.7 for a metal's p."}, "notes": ["Our DFT code projects the states on free atoms' orbitals, made orthogonal by Löwdin's method, and our own script averages over energy, so counts and shares are approximate.", "A shell's centre is the mean energy of the middle 80% of its filled states, over all its element's atoms, and its marks are the means around their 10% and 90% points. Its count includes its share of the bonds, so a formally empty shell has one too.", "Energies are from the valence-band top, and states are counted down to −12 eV, or −17 for Ba 5p, Y 4d, Te 5s and Te 5p. A shell may have gaps between its marks, so its centre is a mean and needn't be a level. Weight in a distant band can pull a mark far out, and the centre too.", "The shares of the highest filled and the lowest empty state are means over any states that are degenerate with them. Those within 0.3 eV can differ, since a flatter band nearby can outweigh that state.", "The rest of the states lies in shells that aren't named, such as most elements' outer s, or in no orbital, as between the atoms. Most metals' empty p shells aren't projected on, so their neighbours' counts and shares take in part of that weight.", "The empty d shell of Ba is projected on for the shares, and not for the counts.", "The d shells of Ba and Y are wide enough to take in part of the neighbours' states, so their weight in the filled states can be too high.", "These states are calculated without spin–orbit coupling, which would split Ba 5p and Te 5p.", "The remaining notes are on the crystal's structure and ground state.", "r²SCAN+rVV10 puts Cu's and Ag's filled d levels too high, so such a compound's gap is typically 0.6 to 1.1 eV too narrow, and can close."], "structure": {"cell": {"a": 9.337, "b": 4.401, "c": 9.774, "beta": 105.12}, "sites": [["Ba", "2e", 0.1903, 0.25, 0.2473], ["Y", "2e", 0.6745, 0.25, 0.1576], ["Cu", "2e", 0.0759, 0.25, 0.5827], ["Te", "2e", 0.1054, 0.25, 0.8641], ["Te", "2e", 0.5521, 0.25, 0.8295], ["Te", "2e", 0.7847, 0.25, 0.4759]], "relaxed_in": "r²SCAN+rVV10", "starting_structure": "a calculated one from the Alexandria database"}, "values": {"filled_shells": {"Ba 5p": {"electrons_per_atom": 6.0, "centre_eV": -13.76, "lower_mark_eV": -13.9, "upper_mark_eV": -13.0}, "Y 4d": {"electrons_per_atom": 1.9, "centre_eV": null, "lower_mark_eV": null, "upper_mark_eV": -1.4}, "Cu 3d": {"electrons_per_atom": 9.9, "centre_eV": -2.16, "lower_mark_eV": -3.3, "upper_mark_eV": -1.0}, "Te 5s": {"electrons_per_atom": 1.8, "centre_eV": -11.03, "lower_mark_eV": -11.7, "upper_mark_eV": -9.8}, "Te 5p": {"electrons_per_atom": 4.9, "centre_eV": -2.66, "lower_mark_eV": -4.2, "upper_mark_eV": -1.0}}, "shares_within_0.3_eV_of_the_valence_band_top_percent": {"Te 5p": 57, "Cu 3d": 33, "Ba 5d": 4, "Y 4d": 4, "the rest": 2}, "shares_within_0.3_eV_of_the_conduction_band_bottom_percent": {"Y 4d": 55, "Ba 5d": 30, "Te 5p": 8, "Cu 3d": 1, "the rest": 6}, "shares_of_the_highest_filled_state_percent": {"Te 5p": 61, "Cu 3d": 31, "Ba 5d": 4, "Y 4d": 2, "the rest": 1}, "shares_of_the_lowest_empty_state_percent": {"Y 4d": 53, "Ba 5d": 29, "Te 5p": 8, "Cu 3d": 3, "the rest": 6}}, "ground_state": {"method": "r²SCAN+rVV10", "program": "our DFT code", "energy_above_hull_meV_per_atom": 27, "magnetic_order": "none"}, "notes_on_the_results": {"notes": ["Part of Y 4d lies far down, among the s bands, which pull its lower mark down to −9.6 eV, and can pull its centre too, which comes out at −3.23 eV, so neither is given as a value.", "The highest energy at which Ba 5p holds most of the states is −13.55 eV, and the next band begins 1.60 eV above that.", "The remaining notes are on the crystal's structure and ground state.", "The crystal lies 27 meV per atom above another structure of this formula, a measured one (COD 1522271) in space group Cmcm."]}, "run_times": {"this_property": ["Our DFT code, r²SCAN+rVV10 single point with density of states, 2 runs (12 atoms, 84 k-points, 468-point k-mesh for the density of states): 47 to 49 s each on 16 vCPUs (AMD EPYC).", "Of these, the runs added for the analysis of the shells (methods run: r²SCAN+rVV10) used 13 vCPU-minutes.", "Of these, the runs added for the analysis of the band edges (methods run: r²SCAN+rVV10) used 13 vCPU-minutes.", "A calculation may also rest on runs that weren't added for it."]}}